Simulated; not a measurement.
{"formula": "BaAgGa", "space_group": "P2_13", "property": "Bader charges", "method": {"name": "r²SCAN, with Bader's analysis of the density", "program": "our DFT code", "known_error": "In our tests on over 100 crystals, our DFT code's and VASP's mean charges of an element differed by 0.01 e in the median, and by about 0.3 e at most, in perchlorates, where our DFT code's match a calculation with all the electrons."}, "notes": ["A Bader charge is not an oxidation state: in a salt it's usually smaller, and in an alloy it also counts how the atoms share the space.", "Our own script averages the atoms' charges, and gives any maximum of the density on a bond between two like atoms of a non-metal or metalloid to those atoms.", "Electrons between the atoms, as in an electride, count as an atom's unless the density has a maximum there."], "structure": {"cell": {"a": 7.031}, "sites": [["Ba", "4a", 0.1179, 0.1179, 0.1179], ["Ag", "4a", 0.8394, 0.8394, 0.8394], ["Ga", "4a", 0.4161, 0.4161, 0.4161]], "relaxed_in": "r²SCAN", "starting_structure": "a calculated one from the Alexandria database"}, "values": {"mean_charges_e": {"Ba": 1.21, "Ag": -0.85, "Ga": -0.36}, "mean_basin_volumes_Å3": {"Ba": 30.7, "Ag": 29.8, "Ga": 26.5}}, "ground_state": {"method": "r²SCAN", "program": "our DFT code", "energy_above_hull_meV_per_atom": 48, "magnetic_order": "none"}, "run_times": {"this_property": ["Our DFT code, r²SCAN single point with Bader charges (12 atoms, 250 k-points): 49 s on 4 vCPUs (Intel Xeon)."]}}